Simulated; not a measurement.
{"formula": "Ti2Se3", "space_group": "R-3", "property": "magnetocrystalline anisotropy and orbital moments", "method": {"name": "r²SCAN with spin–orbit coupling, in the projected form, by second variation, summed by tetrahedra, without the spins' canting", "program": "dft", "known_error": "On 20 ferromagnetic metals in our tests, given their measured structures and orders, it had the measured easy direction for 16 and the anisotropy constant within a factor of two for 10, but another order can reverse its sign. r²SCAN has no unique form for spins that can tilt. On 60 random magnets with small cells, in the DFT code but with smearing, older PAW data and coarser k-meshes, the spin–orbit part in its multicollinear form, which we trust less, differed from the projected form's by a median of 21%, and had the other sign for 6."}, "notes": ["The anisotropy is for 0 K, and includes the dipolar energy. We haven't tested the orbital moments against measurements.", "An element's sites are numbered as they come in the structure.", "The remaining notes are on the crystal's structure and ground state.", "Without a U, r²SCAN can turn an insulating sulfide or selenide with moments into a metal, as r²SCAN did GaV₄S₈ in our tests, though most such metals had no gap in HSE06 either.", "r²SCAN can give a metal moments that are too large, or that the real one lacks, and can choose the wrong order."], "caution": "Some of these results are doubtful; see the notes after them.", "values": {"anisotropy_constant_MJ_per_m3": 0.0059, "anisotropy_energy_meV_per_magnetic_atom": 0.0076, "easy_axis": "c", "direction_is_clear_of_the_k_point_error": false, "spin_magnetisation_T": 0.08, "orbital_moments_μB": {"spins along c": {"Ti2": -0.016, "Ti3": -0.005}, "spins along a": {"Ti2": -0.016, "Ti3": -0.006}}}, "structure": {"cell": {"a": 6.298, "c": 17.931}, "sites": [["Ti", "3a", 0, 0, 0], ["Ti", "3b", 0, 0, 0.5], ["Ti", "6c", 0, 0, 0.163], ["Se", "18f", 0.0007, 0.3375, 0.9181]], "relaxed_in": "r²SCAN", "starting_structure": "a calculated one from the Alexandria database"}, "ground_state": {"method": "r²SCAN", "program": "dft", "energy_above_hull_meV_per_atom": 3, "magnetic_order": "ferromagnetic", "kind_of_order_is_decided_in_this_method": false}, "notes_on_the_results": {"notes": ["Spin–orbit coupling is added to the collinear state by second variation. In r²SCAN the spin moments within atomic spheres are Ti2 0.67, Ti3 0.28 μB.", "The easy axis comes out as c. Spins at right angles to it, along a, cost 0.0076 meV per magnetic atom more, so K = 0.0059 MJ/m³, to within about 0.0069 from the k-points and how they are summed. K is too near its error, so which direction is easier isn't settled.", "In meV per magnetic atom, the energy along a less that along c is made of +0.0030 from spin–orbit coupling in second variation with smearing, +0.0073 from removing the smearing and −0.0028 from the dipolar fields between the atoms (without a sample's shape). Half the change in each element's spin–orbit energy is Ti +0.0146, Se −0.0151. That splits what two elements cause together equally between them, and would add up to the first part if second order were exact. Here the shares add up to −0.0005, which is far from it, so they are at best a rough guide to which element causes the anisotropy.", "Orbital moments are means over a site's atoms, projected on orthogonalised (Löwdin) atomic orbitals, in second variation, and positive where parallel to the atom's spin.", "The anisotropy field 2|K|/M would be 0.184 T and the hardness 1.07, but no field, magnetic hardness or energy product is given as a value, since K's sign isn't settled.", "The elements' parts nearly cancel, so second variation may be far off a self-consistent result.", "The dipolar part is summed over the spin density of the run without spin–orbit coupling. It leaves out each atom's field on itself, taking an atom to be all the points that lie nearest to it. With touching spheres as the atoms, it would be −0.0025 meV per magnetic atom, in place of −0.0028.", "In its projected form, r²SCAN sees the spin density only along the direction that is being tested, so a tilt of the spins away from that direction has no exchange field. Symmetry lets the spins cant when they lie along some of these directions. The projected form leaves out the energy of that canting, which can exceed the whole anisotropy, and reverse its sign.", "By the DFT code's own check, second variation's spin–orbit part may be off even in sign, through terms of higher order in the coupling or too coarse a k-mesh.", "The finest k-mesh has 1,728 points. The directions' energies are summed on it by tetrahedra, which have no smearing but converge more slowly with the k-mesh. The density, the spin and orbital moments and the elements' shares have a Gaussian smearing of 0.1 eV. The PAW data and the cutoff, of 495 eV, are the defaults of the DFT code.", "The remaining notes are on the crystal's structure and ground state.", "The magnetic order is undecided, since the lowest states are too close to rank with confidence."]}, "run_times": {"this_property": ["r²SCAN single point (10 atoms, 6×6×6 k-mesh, spin-polarised): 33 s on 4 vCPUs (Intel Xeon).", "NumPy and SciPy, dipolar sum over the spin density: 6 s on 4 vCPUs (Intel Xeon).", "r²SCAN single point with force-theorem magnetic anisotropy, continued from the converged state (10 atoms, 6×6×6 k-mesh, 12×12×12 k-mesh for the non-self-consistent bands, spin-polarised): 4.4 min on 4 vCPUs (Intel Xeon).", "Together these used 20 vCPU-minutes."]}}